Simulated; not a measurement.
{"series": "Guests making the same hops into vacancies of amorphous Cu₅₀Ta₅₀, in which only the guest changes", "guest": "Sb", "host": "amorphous Cu₅₀Ta₅₀", "what": "One Sb atom on a site of Cu or Ta, hopping into a vacancy of that site's element beside it. A real glass needn't diffuse by vacancies, which can close up, above all when it's warm.", "method": "Plane-wave PAW DFT in our DFT code, in neutral cells at the host's own lattice, with a Gaussian smearing of 0.1 eV and no vibrational terms. r²SCAN relaxed the atoms to about 0.025 eV/Å, and ran climbing-image elastic bands to 0.06, at the one k-point (¼, ¼, ¼) and without the program's default test that a top has only one unstable direction. Its energies are single points with a search for lower electronic states, on a shifted 2×2×2 mesh, with a smooth cutoff centred on 510 eV, and are extrapolated to no smearing. PBEsol and RPBE have the same structures, scaled to the host's volume in that functional, with no relaxation or search of their own, so a very low barrier can come out negative. They start from r²SCAN's state, or for a foreign guest from V to Ni afresh, with a moment on it.", "search": "The learned potential PET-MAD-S 1.6 tried 24 random vacancies, each with up to three of its nearest like atoms. 12 stayed open at both ends of a hop with a barrier, and each took its easiest such hop. r²SCAN ran 10 of them for the host's own atom, and these are among those that it confirmed. So they aren't a fair sample of all its sites, and probably favour that atom over a guest. A guest starts from that atom's band. The potential also relaxed three bowed paths for it, and r²SCAN ran the lowest that went another way, if that was about as low. Other neighbours' hops, and the vacancy's way back round the guest, weren't tried.", "definitions": "The substitution energy is that of exchanging a host atom for the guest, with both elements as reservoirs. It and the binding count from any lower state to which the host relaxed once its atom was put back (host_settled_by_eV). A vacancy's formation energy is against its own element too. The binding is positive where the guest makes the vacancy cheaper to form. The barrier is the path's top over its start. The activation over the host's own atom is the guest's barrier, less that atom's on the same hop and less the binding. An element's reference is its crystal, relaxed in each functional: rhombohedral Sb; face-centred cubic Cu; body-centred cubic Ta. A rate is (kT/h) exp(−barrier/kT), with that prefactor assumed, for a guest that is already at the start. It ignores the hop back, and so is no rate of diffusion. Neighbours lie within 0.45 Å of the sum of the two covalent radii. Charges and volumes are Bader's, and are null where the program warned of unstable basins at or beside the guest, and for Be, whose charges proved erratic. Moments are Hirshfeld's, and in a host that is otherwise no magnet a small one on the cell alone may be an artefact. atoms_near lists those within 3.6 Å of the guest, by their x, y and z from it in Å. band is at the one k-point, and gives each image's distance of the guest from its start in Å, and its energy in eV. Of the other bands, an unfinished one was usually stopped as too high, so its top is no saddle, and one to no well ends under 0.05 eV below its top. band's_warnings are the program's own codes. estimated_change_at_a_relaxed_volume_eV comes from the pressures and the bulk modulus, and isn't included in any value.", "lab_check": "This missed its check. In 14 cases in glasses of metals alone, changes between guests in the main method's mean activation over the host's own atom were set against those in measured activation energies of diffusion (Hahn et al., 1987; Dörner and Mehrer, 1991; Sharma et al., 1994; Faupel et al., 2003). They were off by a mean of 0.28 eV, or 99% of their measured size, and 3 of the 6 over 0.3 eV had the right sign. No barrier, binding, substitution energy or vacancy's energy was checked by itself.", "known_errors": "Sites differ, and one guest's barriers in one host scatter by a median 60% of their mean. A missed path leaves a barrier too high. Twice as many bowed paths from another seed moved 48 barriers by a mean of 0.000 eV (0.0% of their mean size). Going from the one k-point to the mesh moved 1309 barriers of voids and vacancies by a mean of 0.05 eV (5% of their mean size), and a 3×3×3 mesh then moved 16 voids' barriers by a mean of 0.02 eV (1% of their mean size). VASP's r²SCAN, on the same structures, differed from 23 barriers by a mean of 0.005 eV (0.5% of their mean size). The test of a top's order left 13 voids' barriers unchanged, 12 of them in metallic glasses. Three more, in trial cells of nitrides, gave no comparison, as the repeat found a lower start. No larger cell was tried.", "the_host": {"cells": "3 periodic cells with no surface, chosen from four or five for a low energy and no strong Bragg peak, though so small a cell can be partly ordered or demixed. Learned potentials quenched them from the melt (NEP89, under 1 GPa, at about 2 K/ps; PET-MAD-S 1.6 at about 50 K/ps). The learned PET-MAD-S 1.6 annealed each briefly and kept whichever of 550 or more local disturbances, swaps of unlike atoms among them, lowered it, and r²SCAN relaxed it to about zero stress. Such a glass can still settle further, and a deposited film can be more porous, less pure or crystalline.", "atoms_in_a_cell": {"Cu": 50, "Ta": 50}, "in_r²SCAN_without_spin": {"density_g_cm3": 13.54, "one_cell's_rough_bulk_modulus_GPa": 190, "states_at_the_Fermi_level_per_eV_and_atom": 0.66}}, "over_the_hops": {"on_Cu_sites": {"substitution_energy_eV": {"count": 2, "mean": {"r²SCAN": 0.23, "PBEsol": 0.18, "RPBE": 0.3}, "r²SCAN's_range": [0.12, 0.33], "r²SCAN's_standard_error": 0.11, "methods'_agreement_beyond_0.05_eV": {"on_each_member's_sign": {"agree": 2, "disagree": 0}, "on_each_pair's_order": {"agree": 1, "disagree": 0}}}, "binding_to_the_vacancy_eV": {"count": 1, "mean": {"r²SCAN": 0.17, "PBEsol": 0.13, "RPBE": 0.15}, "methods'_agreement_beyond_0.05_eV": {"on_each_member's_sign": {"agree": 1, "disagree": 0}}}, "barrier_eV": {"count": 1, "mean": {"r²SCAN": 1.13, "PBEsol": 1.06, "RPBE": 1.04}, "methods'_agreement_beyond_0.05_eV": {"on_each_member's_sign": {"agree": 1, "disagree": 0}}}, "activation_over_the_host's_own_atom_eV": {"count": 1, "mean": {"r²SCAN": -0.18, "PBEsol": -0.17, "RPBE": -0.08}, "methods'_agreement_beyond_0.05_eV": {"on_each_member's_sign": {"agree": 1, "disagree": 0}}}}, "on_Ta_sites": {"substitution_energy_eV": {"count": 2, "mean": {"r²SCAN": 0.13, "PBEsol": 0.06, "RPBE": 0.2}, "r²SCAN's_range": [-0.24, 0.49], "r²SCAN's_standard_error": 0.37, "methods'_agreement_beyond_0.05_eV": {"on_each_member's_sign": {"agree": 2, "disagree": 0}, "on_each_pair's_order": {"agree": 1, "disagree": 0}}}, "binding_to_the_vacancy_eV": {"count": 2, "mean": {"r²SCAN": 0.32, "PBEsol": 0.32, "RPBE": 0.32}, "r²SCAN's_range": [0.16, 0.47], "r²SCAN's_standard_error": 0.16, "methods'_agreement_beyond_0.05_eV": {"on_each_member's_sign": {"agree": 2, "disagree": 0}, "on_each_pair's_order": {"agree": 1, "disagree": 0}}}, "barrier_eV": {"count": 2, "mean": {"r²SCAN": 0.37, "PBEsol": 0.29, "RPBE": 0.33}, "r²SCAN's_range": [0.22, 0.52], "r²SCAN's_standard_error": 0.15, "methods'_agreement_beyond_0.05_eV": {"on_each_member's_sign": {"agree": 2, "disagree": 0}, "on_each_pair's_order": {"agree": 1, "disagree": 0}}}, "activation_over_the_host's_own_atom_eV": {"count": 2, "mean": {"r²SCAN": -0.37, "PBEsol": -0.41, "RPBE": -0.39}, "r²SCAN's_range": [-0.58, -0.15], "r²SCAN's_standard_error": 0.21, "methods'_agreement_beyond_0.05_eV": {"on_each_member's_sign": {"agree": 2, "disagree": 0}, "on_each_pair's_order": {"agree": 1, "disagree": 0}}}}}, "hops": [{"hop": 1, "cell": 1, "between_sites_of": "Cu", "no_barrier": "The guest hardly rests at its start, as its path rises by under 0.05 eV, on the band or in the single points.", "no_binding": "The pair falls from its start with hardly any barrier, so that is no resting place.", "substitution_energy_eV": {"r²SCAN": 0.12, "PBEsol": 0.1, "RPBE": 0.22}, "barrier_of_the_host's_own_atom_eV": {"r²SCAN": 0.41, "PBEsol": 0.36, "RPBE": 0.22}, "vacancy's_formation_energy_with_no_guest_eV": {"r²SCAN": 1.81, "PBEsol": 1.83, "RPBE": 1.63}, "in_r²SCAN": {"with_no_vacancy": {"distance_from_the_site_Å": 0.2, "neighbours": {"Cu": {"count": 5, "shortest_Å": 2.52, "mean_Å": 2.7}, "Ta": {"count": 8, "shortest_Å": 2.8, "mean_Å": 3.02}}, "charge_e": -0.67, "volume_Å³": 21.1, "moment_μB": 0.0}, "at_the_start": {"neighbours": {"Cu": {"count": 3, "shortest_Å": 2.63, "mean_Å": 2.74}, "Ta": {"count": 7, "shortest_Å": 2.76, "mean_Å": 2.93}}, "charge_e": -0.79, "volume_Å³": 23.0, "moment_μB": 0.0, "atoms_near": "Cu -1.26 1.26 -1.94; Ta 1.68 -1.79 -1.27; Cu -1.31 2.46 0.13; Cu 0.94 0.62 -2.57; Ta -2.79 0.06 0.59; Ta -0.96 1.06 2.48; Ta 2.41 0.89 1.35; Ta -1.46 -1.69 -1.90; Ta 1.28 -1.70 2.08; Ta 1.20 2.84 -1.01; Cu 0.70 2.86 1.53; Ta 3.32 0.61 -1.19"}}}, {"hop": 2, "cell": 1, "between_sites_of": "Ta", "barrier_eV": {"r²SCAN": 0.52, "PBEsol": 0.4, "RPBE": 0.4}, "end_over_start_eV": {"r²SCAN": 0.13, "PBEsol": 0.08, "RPBE": 0.1}, "substitution_energy_eV": {"r²SCAN": 0.49, "PBEsol": 0.4, "RPBE": 0.54}, "binding_to_the_vacancy_eV": {"r²SCAN": 0.47, "PBEsol": 0.45, "RPBE": 0.43}, "activation_over_the_host's_own_atom_eV": {"r²SCAN": -0.58, "PBEsol": -0.63, "RPBE": -0.65}, "barrier_of_the_host's_own_atom_eV": {"r²SCAN": 0.62, "PBEsol": 0.58, "RPBE": 0.61}, "vacancy's_formation_energy_with_no_guest_eV": {"r²SCAN": 2.24, "PBEsol": 2.27, "RPBE": 2.0}, "log10_of_the_hop's_rate_per_s": {"100 °C": {"r²SCAN": 5.9, "PBEsol": 7.5, "RPBE": 7.6, "spread": 1.7}, "400 °C": {"r²SCAN": 9.3, "PBEsol": 10.2, "RPBE": 10.2, "spread": 0.9}}, "in_r²SCAN": {"with_no_vacancy": {"distance_from_the_site_Å": 0.1, "neighbours": {"Cu": {"count": 4, "shortest_Å": 2.68, "mean_Å": 2.77}, "Ta": {"count": 10, "shortest_Å": 2.68, "mean_Å": 3.07}}, "charge_e": -0.62, "volume_Å³": 21.3, "moment_μB": 0.0}, "at_the_start": {"neighbours": {"Cu": {"count": 4, "shortest_Å": 2.65, "mean_Å": 2.72}, "Ta": {"count": 9, "shortest_Å": 2.88, "mean_Å": 3.17}}, "charge_e": -0.42, "volume_Å³": 23.6, "moment_μB": 0.0, "atoms_near": "Cu 0.98 -1.97 1.46; Cu -0.11 -0.70 -2.62; Cu -0.96 -0.71 2.47; Cu -0.01 1.67 -2.23; Ta 1.47 2.47 0.21; Ta -2.91 0.58 0.79; Ta 1.89 -2.17 -1.08; Ta -2.48 0.47 -1.79; Ta -1.33 2.89 -0.10; Ta -0.69 2.04 2.36; Ta 1.56 0.34 2.79; Ta 2.54 0.70 -2.07; Ta 3.44 0.17 0.64"}, "at_the_top": {"neighbours": {"Cu": {"count": 3, "shortest_Å": 2.56, "mean_Å": 2.62}, "Ta": {"count": 4, "shortest_Å": 2.89, "mean_Å": 3.02}}, "charge_e": -0.2, "volume_Å³": 23.6, "moment_μB": 0.0, "atoms_near": "Cu 0.53 0.13 -2.50; Cu 1.63 -1.18 1.70; Cu -0.33 0.11 2.65; Ta -2.32 1.40 0.99; Ta -1.94 1.39 -1.66; Ta 2.52 -1.29 -0.82; Cu 0.63 2.41 -1.96; Ta 0.43 -3.30 0.21; Cu -0.50 -2.33 2.48; Cu -2.56 -0.86 2.34; Cu -1.68 -2.88 -1.31; Ta -3.37 -1.00 -0.69"}, "moving_most_across_the_top": "the guest", "at_the_end": {"neighbours": {"Cu": {"count": 6, "shortest_Å": 2.6, "mean_Å": 2.9}, "Ta": {"count": 7, "shortest_Å": 2.88, "mean_Å": 3.1}}, "charge_e": -0.35, "volume_Å³": 23.0, "moment_μB": 0.0}, "jump_Å": 1.95, "neighbours_left_behind": 7, "other_atoms_that_moved_over_1_Å": [], "band": [[0.0, 0.0], [0.2, 0.06], [0.6, 0.29], [1.0, 0.49], [1.4, 0.37], [1.7, 0.13], [1.9, 0.06]], "moved_with_spin": false, "rise_in_the_cell's_pressure_from_start_to_top_GPa": -0.02, "estimated_change_at_a_relaxed_volume_eV": {"barrier": 0.0}}}, {"hop": 3, "cell": 2, "between_sites_of": "Ta", "barrier_eV": {"r²SCAN": 0.22, "PBEsol": 0.18, "RPBE": 0.27}, "end_over_start_eV": {"r²SCAN": 0.09, "PBEsol": 0.1, "RPBE": 0.14}, "substitution_energy_eV": {"r²SCAN": -0.24, "PBEsol": -0.28, "RPBE": -0.14}, "binding_to_the_vacancy_eV": {"r²SCAN": 0.16, "PBEsol": 0.2, "RPBE": 0.21}, "activation_over_the_host's_own_atom_eV": {"r²SCAN": -0.15, "PBEsol": -0.2, "RPBE": -0.14}, "barrier_of_the_host's_own_atom_eV": {"r²SCAN": 0.22, "PBEsol": 0.18, "RPBE": 0.2}, "vacancy's_formation_energy_with_no_guest_eV": {"r²SCAN": 2.41, "PBEsol": 2.34, "RPBE": 2.19}, "log10_of_the_hop's_rate_per_s": {"100 °C": {"r²SCAN": 9.9, "PBEsol": 10.4, "RPBE": 9.2, "spread": 1.2}, "400 °C": {"r²SCAN": 11.5, "PBEsol": 11.8, "RPBE": 11.1, "spread": 0.7}}, "in_r²SCAN": {"with_no_vacancy": {"distance_from_the_site_Å": 0.2, "neighbours": {"Cu": {"count": 6, "shortest_Å": 2.51, "mean_Å": 2.82}, "Ta": {"count": 6, "shortest_Å": 2.8, "mean_Å": 2.9}}, "charge_e": -0.61, "volume_Å³": 21.4, "moment_μB": 0.0}, "at_the_start": {"neighbours": {"Cu": {"count": 5, "shortest_Å": 2.57, "mean_Å": 2.71}, "Ta": {"count": 5, "shortest_Å": 2.86, "mean_Å": 2.91}}, "charge_e": -0.43, "volume_Å³": 22.2, "moment_μB": 0.0, "atoms_near": "Cu 0.84 -1.40 1.99; Cu 0.81 1.11 2.24; Cu -1.94 1.75 -0.61; Cu 2.31 0.77 -1.26; Ta -0.40 -2.83 -0.18; Ta -2.06 -0.58 -1.91; Cu -1.50 1.82 1.74; Ta 0.68 -1.38 -2.50; Ta 0.69 2.86 -0.01; Ta 0.17 1.49 -2.55; Cu 3.09 -0.87 0.98; Cu 2.90 1.62 1.01"}, "at_the_top": {"neighbours": {"Cu": {"count": 4, "shortest_Å": 2.56, "mean_Å": 2.63}, "Ta": {"count": 7, "shortest_Å": 2.78, "mean_Å": 3.16}}, "charge_e": -0.37, "volume_Å³": 23.1, "moment_μB": 0.0, "atoms_near": "Cu 1.79 -1.17 1.42; Cu -1.07 2.07 -1.15; Cu -0.59 2.25 1.21; Cu 1.65 1.32 1.72; Ta -1.19 -0.34 -2.49; Ta 0.49 -2.73 -0.70; Ta -2.35 -1.89 -0.33; Ta -0.69 -2.31 2.03; Ta -3.30 0.89 -0.13; Ta 1.53 -1.12 -2.85; Ta 1.56 3.04 -0.51"}, "moving_most_across_the_top": "the guest", "at_the_end": {"neighbours": {"Cu": {"count": 4, "shortest_Å": 2.51, "mean_Å": 2.68}, "Ta": {"count": 7, "shortest_Å": 2.84, "mean_Å": 3.05}}, "charge_e": -0.41, "volume_Å³": 22.4, "moment_μB": 0.0}, "jump_Å": 1.9, "neighbours_left_behind": 4, "other_atoms_that_moved_over_1_Å": [], "band": [[0.0, 0.0], [0.3, 0.05], [0.7, 0.17], [1.0, 0.22], [1.2, 0.2], [1.7, 0.05], [1.9, 0.0]], "moved_with_spin": false, "rise_in_the_cell's_pressure_from_start_to_top_GPa": -0.13, "estimated_change_at_a_relaxed_volume_eV": {"barrier": -0.01}}}, {"hop": 4, "cell": 3, "between_sites_of": "Cu", "barrier_eV": {"r²SCAN": 1.13, "PBEsol": 1.06, "RPBE": 1.04}, "end_over_start_eV": {"r²SCAN": 0.48, "PBEsol": 0.45, "RPBE": 0.31}, "substitution_energy_eV": {"r²SCAN": 0.33, "PBEsol": 0.27, "RPBE": 0.37}, "binding_to_the_vacancy_eV": {"r²SCAN": 0.17, "PBEsol": 0.13, "RPBE": 0.15}, "activation_over_the_host's_own_atom_eV": {"r²SCAN": -0.18, "PBEsol": -0.17, "RPBE": -0.08}, "barrier_of_the_host's_own_atom_eV": {"r²SCAN": 1.14, "PBEsol": 1.1, "RPBE": 0.97}, "vacancy's_formation_energy_with_no_guest_eV": {"r²SCAN": 0.45, "PBEsol": 0.48, "RPBE": 0.47}, "log10_of_the_hop's_rate_per_s": {"100 °C": {"r²SCAN": -2.4, "PBEsol": -1.4, "RPBE": -1.1, "spread": 1.3}, "400 °C": {"r²SCAN": 4.7, "PBEsol": 5.2, "RPBE": 5.4, "spread": 0.7}}, "in_r²SCAN": {"with_no_vacancy": {"distance_from_the_site_Å": 0.4, "neighbours": {"Cu": {"count": 5, "shortest_Å": 2.51, "mean_Å": 2.69}, "Ta": {"count": 5, "shortest_Å": 2.73, "mean_Å": 2.8}}, "charge_e": -0.57, "volume_Å³": 20.3, "moment_μB": 0.0}, "at_the_start": {"neighbours": {"Cu": {"count": 5, "shortest_Å": 2.48, "mean_Å": 2.66}, "Ta": {"count": 6, "shortest_Å": 2.69, "mean_Å": 2.86}}, "charge_e": -0.7, "volume_Å³": 20.3, "moment_μB": 0.0, "atoms_near": "Cu -0.81 0.50 -2.28; Cu 1.34 1.48 1.64; Cu 1.37 2.08 -0.84; Ta 1.72 -1.52 1.40; Cu -1.16 -2.23 0.96; Ta -1.32 0.15 2.38; Ta 1.42 -1.04 -2.11; Ta -2.75 -0.11 -0.59; Ta -1.21 2.57 -0.22; Cu -1.10 -2.25 -1.53; Ta 3.31 0.28 -0.10; Cu 0.91 -0.19 3.42"}, "at_the_top": {"neighbours": {"Cu": {"count": 3, "shortest_Å": 2.44, "mean_Å": 2.54}, "Ta": {"count": 8, "shortest_Å": 2.72, "mean_Å": 3.12}}, "charge_e": -0.57, "volume_Å³": 22.1, "moment_μB": 0.0, "atoms_near": "Cu -1.72 -0.73 1.58; Cu -2.01 -0.65 -1.25; Cu -1.01 2.14 -1.33; Ta 1.20 0.28 2.43; Ta 1.27 1.27 -2.05; Ta 2.70 -0.76 -0.16; Ta 0.24 -2.84 1.11; Ta 0.15 -2.59 -2.05; Ta -3.08 1.44 0.06; Ta -1.44 1.72 2.58; Cu -0.67 0.10 -3.36; Ta 2.84 1.96 0.59"}, "moving_most_across_the_top": "the guest", "at_the_end": {"neighbours": {"Cu": {"count": 4, "shortest_Å": 2.47, "mean_Å": 2.8}, "Ta": {"count": 6, "shortest_Å": 2.74, "mean_Å": 2.83}}, "charge_e": -0.74, "volume_Å³": 22.2, "moment_μB": 0.0}, "jump_Å": 2.84, "neighbours_left_behind": 7, "other_atoms_that_moved_over_1_Å": [], "band": [[0.0, 0.0], [0.0, 0.22], [0.3, 0.66], [0.8, 0.84], [1.8, 1.04], [2.3, 0.91], [2.6, 0.72], [2.8, 0.57]], "moved_with_spin": false, "rise_in_the_cell's_pressure_from_start_to_top_GPa": 0.28, "estimated_change_at_a_relaxed_volume_eV": {"barrier": 0.0}}}], "run_times": ["r²SCAN relaxations and elastic bands in our DFT code, for a hop into a vacancy, 3 runs (99 atoms): 32 to 36 s each on one H200.", "searches for lower electronic states, and single points in r²SCAN, PBEsol and RPBE, in our DFT code, 6 runs (99 to 100 atoms): 49 to 163 s each on one H200.", "a search for paths on the learned potential PET-MAD-S 1.6, 4 runs (99 atoms): 469 to 605 s each on 4 vCPUs (AMD EPYC).", "r²SCAN relaxations and elastic bands in our DFT code, for a hop into a vacancy, 5 runs (99 atoms): 26 to 41 s each on one H100.", "searches for lower electronic states, and single points in r²SCAN, PBEsol and RPBE, in our DFT code, 9 runs (99 to 100 atoms): 54 to 175 s each on one H100.", "r²SCAN relaxations in our DFT code, of a guest on the host's site, 4 runs (100 atoms): 236 to 389 s each on 8 vCPUs (AMD EPYC 9755).", "r²SCAN relaxation of an element's crystal in our DFT code, 3 runs (1 to 2 atoms): 9 to 18 s each on 8 vCPUs (AMD EPYC).", "PBEsol relaxation of an element's crystal in our DFT code, 3 runs (1 to 2 atoms): 7 to 12 s each on 8 vCPUs (AMD EPYC).", "RPBE relaxation of an element's crystal in our DFT code, 3 runs (1 to 2 atoms): 8 to 16 s each on 8 vCPUs (AMD EPYC)."]}